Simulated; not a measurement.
{"formula": "MgSn3", "space_group": "P6_3/mmc", "property": "optical response and colour of a metal", "method": {"name": "r²SCAN", "program": "dft", "known_error": "In our tests on 21 metals, its reflectance near 633 nm missed the measured one by 4 percentage points in the median, but by 19 to 28 in copper, TiN and AuAl₂, and in an earlier test by 38 in VN."}, "notes": ["The spectrum is that of independent particles, without local fields or spin–orbit coupling. The free electrons' damping isn't calculated, but taken as 0.1 eV. The transitions between bands are smeared by 0.1 eV, and their lifetimes, which would smooth peaks and dips, are left out.", "A reflectance is a flat surface's at normal incidence, and the colour is that of its mirror reflection in daylight. They and ε are means over polarisations. The film is free-standing and has that mean ε, and the sunlight is AM1.5G. The sphere is far smaller than the wavelength, and a value for a range is a mean over photon energy. The dip is the lowest clear local minimum from 390 to 750 nm, and its place is only rough.", "The lowest plasmon is taken as the first energy at which ε₁ rises through zero with an ε₂ under 2, or under 5 if that zero is sharp. The strongest peak of energy loss can lie far higher. Over 8 eV ε₁ often grazes zero, so the plasmon can be many eV wide, and another zero could have counted. Its energy hasn't been tested against measurement.", "The remaining notes are on the crystal's structure and ground state.", "r²SCAN puts grey tin, the reference for Sn, about 0.1 eV per atom too far below white tin, the metal (against the real difference in Mehl et al., arXiv:2010.07168). So a metal's formation energy can be about 0.1 eV too high for each Sn atom, as our fit to measured intermetallics also finds, with a wide scatter. That changes its energy above the hull only where elemental Sn is a competing phase."], "caution": "The crystal's structure or ground state is in some doubt; see the notes after the results.", "structure": {"cell": {"a": 6.523, "c": 5.536}, "sites": [["Mg", "2c", "1/3", "2/3", 0.25], ["Sn", "6h", 0.832, 0.664, 0.25]], "relaxed_in": "r²SCAN", "starting_structure": "a calculated one from the Materials Project"}, "values": {"unscreened_plasma_energy_of_free_electrons_eV": 7.9, "least_unscreened_plasma_energy_over_polarisations_eV": 7.68, "polarisation_of_plasmon_and_onset": "none, as they are those of the mean ε", "lowest_plasmon_eV": 13.22, "interband_onset_eV": null, "reflectance_percent": {"450 nm": 86, "550 nm": 87, "633 nm": 85, "650 nm": 85}, "permittivity_at_633_nm": {"ε1": -42, "ε2": 29}, "dip_in_reflectance": {"wavelength_nm": 700, "reflectance_percent": 82}, "interband_ε2": {"0.5 eV": 188, "0.75 eV": 117, "1 eV": 80, "1.25 eV": 56, "1.5 eV": 38, "2 eV": 26, "3 eV": 7.8, "5 eV": 1.7}, "plasmonic_quality_−ε1/ε2_at_633_nm": 1.4, "colour_CIELAB": {"L*": 95, "a*": -1, "b*": 1, "C*": 1}, "sunlight_absorbed_by_an_opaque_piece_percent": 14, "daylight_through_a_10_nm_film_percent": 11, "width_of_hyperbolic_range_eV": 0.0, "absorption_of_a_small_sphere_in_water_um2_per_um3": {"400 to 700 nm": 4.5, "700 to 1350 nm": 1.4}, "mean_interband_ε2_from_800_to_2500_nm": 89}, "ground_state": {"method": "r²SCAN", "program": "dft", "energy_above_hull_meV_per_atom": 199, "magnetic_order": "none"}, "notes_on_the_results": {"notes": ["The free electrons' plasma energy is 7.90 eV (7.7 across c and 8.3 along c). With the transitions between bands, the lowest plasmon lies at 13.22 eV, where the mean ε₁ rises through zero and ε₂, with the free electrons' part, is 0.10.", "The mean ε₂ of the transitions between bands is already over 1 at 0.3 eV, the lowest energy that is looked at, so no onset is given. A clear window, in which it stays under 1 just above the plasmon, is looked for only where the plasmon lies under 5 eV.", "At 633 nm, depending on the polarisation, it reflects 88% across c and 81% along c, a contrast of 7 points.", "The absorption of a small sphere of it in water has no strong, clear peak between 0.5 and 5 eV, but rises to 61 μm² per μm³ by 5 eV. The sphere's plasmon needs ε₁ near −3.5 and a small ε₂.", "The remaining notes are on the crystal's structure and ground state.", "Another structure of this formula, one from the Materials Project in space group Pm-3m, lies 12 meV per atom below the crystal."]}, "run_times": {"this_property": ["r²SCAN single point with independent-particle optics (8 atoms, 392 k-points, 111 bands, k·p interpolation between the k-points): 1.8 min on 4 vCPUs (Intel Xeon)."]}}